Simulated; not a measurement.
{"layers_of": "dmpd", "formula": "C7H11", "series": "Only the coverage changes.", "abbreviations": {"dmpd": "2,4-dimethylpentadienyl, C7H11"}, "face": "Ru(10-11)", "about": "Part of a network of reactions for the thermal atomic layer deposition of Ru on itself. The slab was cut from the crystal at rev-vdW-DF2's lattice (a = 2.711, c = 4.276 Å), and is 6.5 Å thick, with its lowest 50% of atoms held. In rev-vdW-DF2 its surface energy is 10% above that of the lowest face that was tried, (0001). In rev-vdW-DF2's tests of this slab with Cl, CO and an adatom, a finer k-mesh than the energies' moved an energy of adsorption by up to 0.02 eV (1.0%), a wider cell (where the site was the same) by 0.008 eV (0.4%), and more held layers by 0.09 eV (4.8%), where the percentages are of those energies' mean size.", "method": "Plane-wave PAW DFT in our DFT code. rev-vdW-DF2 made the structures and vibrations, from starts that learned potentials proposed, and r²SCAN+rVV10, optB88-vdW and RPBE are single points on those structures. optB88-vdW is close kin to rev-vdW-DF2, so their agreement shows little. RPBE has no dispersion, so it binds large fragments too weakly, to the slab and to each other. A star marks what is adsorbed. Energies are electronic, with no zero-point energy unless they say so. PET-MAD ran with D3 dispersion. The slab is Ru56, with its lowest 28 atoms held, in a cell of 0.93 nm² by 25 Å, with a dipole correction. Its k-mesh is 2×2 shifted for structures and 3×3 for energies, which are extrapolated from a Gaussian smearing of 0.2 eV. Each energy had a search for lower electronic states. rev-vdW-DF2's also tested for a magnet, and the other methods have spin only where it found one. Each layer is the lowest that was found with every copy whole and touching the slab, and with no atom of the slab over about 1.8 Å from its site. It has to repeat with the cell, so an order that doesn't fit is missed. Copies may not come within bonding distance, of about 1.25 single bonds, except by metal, Si or B atoms, or as bare P. Nothing here tests a layer against breaking up, or against a compound of the film. The cell holds only a few copies, and some counts can't pack evenly in it. So where the binding jumps, and by how much, depends on the cell as well as on the ligand. ", "known_errors": ["Against 9 binding energies of H, O and small molecules on Ru, Rh and Ir, derived from measurements, the mean absolute error was 0.33 eV (29% of the mean size) in rev-vdW-DF2, 0.49 (43%) in r²SCAN+rVV10, 0.33 (29%) in optB88-vdW and 0.29 (25%) in RPBE. In rev-vdW-DF2, all of them were too strong. RPBE's error is mostly that of NH₃ and two alkanes, which it binds too weakly or not at all. In rev-vdW-DF2, 7 differences between them of over 0.2 eV (0.61 on average) were 25% off, and 100% had the right sign. So rev-vdW-DF2 missed our pass mark (0.2 eV and 25%, with differences under 50% off and 85% right in sign). Trends between faces are barely tested. No measured case had a halogen, a precursor or a large ligand, or was on Mo or a compound.", "Against the 7 densest layers seen in vacuum on Ru and Rh, the mean absolute error was 0.10 of a layer (17% of the mean size) in rev-vdW-DF2, 0.14 (23%) in r²SCAN+rVV10, 0.10 (17%) in optB88-vdW and 0.08 (14%) in RPBE. Ours end where one more molecule binds by under 30 kT, partly at assumed temperatures, and Cl's and Br's were 56% and 31% too dense in rev-vdW-DF2, though slow sticking may limit the measured ones. Against 2 measured falls of binding with coverage on Ru, the mean absolute error was 0.18 eV (41% of the mean size) in rev-vdW-DF2, 0.15 (34%) in r²SCAN+rVV10, 0.18 (40%) in optB88-vdW and 0.07 (16%) in RPBE. So rev-vdW-DF2 met our pass mark (20% in the layers, and 0.2 eV and 50% in the falls). No measured case was of a large ligand, or on Mo or a compound.", "For 42 random fragments and faces, a search twice as long from another seed differed by 0.010 eV a copy on average over 216 counts (4% of their mean change with coverage), and 0.24 at worst, where no atom of the slab had moved by over 0.8 Å. Where one had, it was 0.037 eV a copy on average over 69 counts (11% of their mean change with coverage), and 0.23 at worst.", "In 54 random cases with no spin in the narrower cells, VASP's r²SCAN+rVV10 gave the changes in a copy's mean energy with coverage within 0.011 eV of this program's on average (2.4% of their mean size), and 0.05 eV at worst."], "search": "At each count the learned potential PET-MAD began 64 to 96 relaxations, of ordered and random arrangements and of changes to the lowest. Another learned potential also ranked the lowest, with short anneals. DFT relaxed up to 5 of each count, and a lower one may exist.", "reaction": "7 CH4(g) → dmpd* + 8.5 H2(g)", "how_to_read": "A further copy's energy is the mean for those added since the row before. Structures have z from the clean slab's highest atom, and leave out H. Distances between copies leave out H.", "clean_face_in_rev-vdW-DF2": {"sides_Å": [[9.76, 0.0], [-4.88, 9.49]], "repeats_of_its_smallest_cell": 7, "work_function_eV": 5.2, "highest_atoms_Å": "Ru 1.23 8.14 -2.28; Ru 1.23 5.43 -2.28; Ru 6.10 6.79 -2.28; Ru 1.23 2.72 -2.28; Ru 6.10 4.07 -2.28; Ru 1.23 0.01 -2.28; Ru 6.10 1.36 -2.28; Ru 3.48 6.78 -1.94; Ru 3.48 4.07 -1.94; Ru -1.40 5.43 -1.94; Ru 3.48 1.36 -1.94; Ru -1.40 2.72 -1.94; Ru -1.40 8.14 -1.94; Ru 8.35 0.00 -1.94; Ru 0.13 6.78 -0.28; Ru 0.13 4.07 -0.28; Ru 5.01 5.43 -0.28; Ru 0.13 1.36 -0.29; Ru 5.01 2.72 -0.28; Ru 5.01 8.14 -0.29; Ru 5.01 0.01 -0.28; Ru 2.35 8.14 0.00; Ru 2.35 5.43 0.00; Ru -2.53 6.78 0.00; Ru 2.35 2.72 0.00; Ru 7.22 4.07 0.00; Ru 2.35 0.01 0.00; Ru 7.22 1.36 0.00"}, "layers": [{"copies": 1, "per_nm²": 1.1, "each_further_copy_eV": {"rev-vdW-DF2": 3.7, "r²SCAN+rVV10": 4.08, "optB88-vdW": 3.89, "RPBE": 6.64, "range": "2.94 eV, 64% of their mean size (0.38 eV without RPBE)", "signs": "agree"}, "in_rev-vdW-DF2": {"copies_by_their_bonds": {"C to 1 Ru (×2); C to 2 Ru (×3); H to 1 Ru (×3)": 1}, "bonds_to_the_slab_Å": {"C–Ru": "2.13 to 2.48", "H–Ru": "1.92 to 2.00"}, "mean_bader_charge_e": -0.64, "work_function_eV": 4.03, "largest_move_of_a_slab_atom_Å": 0.15, "structure_Å": "C 2.64 1.60 1.84; C 3.95 2.25 1.97; C 4.09 3.38 2.95; C 5.12 1.46 1.59; C 6.52 1.52 2.08; C 7.36 2.68 1.88; C 6.95 0.46 3.08"}}, {"copies": 2, "per_nm²": 2.2, "each_further_copy_eV": {"rev-vdW-DF2": 4.78, "r²SCAN+rVV10": 5.23, "optB88-vdW": 4.9, "RPBE": 8.07, "range": "3.29 eV, 57% of their mean size (0.45 eV without RPBE)", "signs": "agree"}, "mean_of_all_copies_eV": {"rev-vdW-DF2": 4.24, "r²SCAN+rVV10": 4.65, "optB88-vdW": 4.4, "RPBE": 7.35}, "in_rev-vdW-DF2": {"copies_by_their_bonds": {"C to 1 Ru (×3); C to 2 Ru (×2); H to 1 Ru (×2)": 1, "C to 1 Ru (×3); C to 2 Ru (×2); H to 1 Ru": 1}, "bonds_to_the_slab_Å": {"C–Ru": "2.12 to 2.41", "H–Ru": "1.88 to 2.00"}, "to_the_nearest_other_copy_Å": "3.46", "mean_bader_charge_e": -0.7, "work_function_eV": 3.48, "largest_move_of_a_slab_atom_Å": 0.16, "structure_Å": "C 0.82 2.52 1.64; C 0.23 1.23 1.98; C -1.00 1.20 2.84; C 1.03 0.01 1.93; C 2.44 -0.10 2.26; C 3.09 -1.30 1.77; C 3.16 0.75 3.27; C 5.81 3.18 1.70; C 6.03 4.57 2.07; C 6.96 4.80 3.25; C 5.00 5.62 1.79; C 3.53 5.50 2.06; C 2.68 6.67 1.89; C 3.13 4.57 3.19"}}, {"copies": 3, "per_nm²": 3.2, "each_further_copy_eV": {"rev-vdW-DF2": 7.56, "r²SCAN+rVV10": 8.26, "optB88-vdW": 7.31, "RPBE": 10.38, "range": "3.07 eV, 37% of their mean size (0.95 eV without RPBE)", "signs": "agree"}, "mean_of_all_copies_eV": {"rev-vdW-DF2": 5.35, "r²SCAN+rVV10": 5.86, "optB88-vdW": 5.37, "RPBE": 8.36}, "in_rev-vdW-DF2": {"copies_by_their_bonds": {"C to 2 Ru; H to 1 Ru": 1, "C to 1 Ru (×3); C to 2 Ru": 1, "C to 1 Ru (×2); C to 2 Ru (×3); H to 1 Ru": 1}, "bonds_to_the_slab_Å": {"C–Ru": "2.13 to 2.43", "H–Ru": "1.83 to 1.92"}, "to_the_nearest_other_copy_Å": "3.12 to 3.21", "mean_bader_charge_e": -0.54, "work_function_eV": 3.46, "largest_move_of_a_slab_atom_Å": 0.22, "structure_Å": "C 3.83 5.12 1.85; C 3.35 5.70 3.13; C 2.46 4.80 3.95; C 3.76 6.93 3.57; C 3.26 7.71 4.69; C 1.98 7.69 5.14; C 4.25 8.67 5.30; C 6.98 3.75 2.20; C 6.73 2.42 2.60; C 5.68 2.17 3.65; C 7.51 1.29 2.20; C 8.96 1.38 1.96; C 9.68 0.15 1.66; C 9.69 2.41 2.81; C -1.70 11.12 1.73; C -1.72 9.75 2.24; C -2.25 9.44 3.62; C -0.76 8.91 1.57; C -0.43 7.50 1.81; C 0.98 7.13 1.70; C -1.26 6.65 2.75"}}], "denser_layers": "The search stopped once further copies bound over 3.5 eV more weakly than a lone one on PET-MAD. Beyond 2 in the cell further copies bind over 3.5 eV more weakly than a lone one in rev-vdW-DF2, so those rows are forced packings. A real layer may saturate well before that.", "whether_the_methods_agree_on_further_copies": {"margin_eV": 0.05, "on_each_member's_sign": {"agree": 3, "disagree": 0}, "on_each_pair's_order": {"agree": 3, "disagree": 0}}, "run_times": ["a search for a fragment's layers with the learned potential PET-MAD (110 atoms): 751 s on 16 vCPUs (AMD EPYC).", "anneals by molecular dynamics, and relaxations with a learned potential, and not DFT, 3 runs (74 to 110 atoms): 140 to 175 s each on one shared H100.", "relaxations with a learned potential, and not DFT, 3 runs (74 to 110 atoms): 2 to 4 s each on one shared H100.", "rev-vdW-DF2 relaxation of a slab in our DFT code, 15 runs (56 to 110 atoms): 27 to 520 s each on 16 vCPUs (AMD EPYC, Intel Xeon).", "rev-vdW-DF2 single point on a slab in our DFT code, with a search for lower electronic states, 5 runs (56 to 110 atoms): 19 to 891 s each on 16 vCPUs (AMD EPYC, Intel Xeon).", "r²SCAN+rVV10 single point on a slab in our DFT code, with a search for lower electronic states, 4 runs (56 to 110 atoms): 107 to 568 s each on 16 vCPUs (AMD EPYC, Intel Xeon).", "optB88-vdW single point on a slab in our DFT code, with a search for lower electronic states, 4 runs (56 to 110 atoms): 67 to 166 s each on 16 vCPUs (AMD EPYC, Intel Xeon).", "RPBE single point on a slab in our DFT code, with a search for lower electronic states, 4 runs (56 to 110 atoms): 29 to 122 s each on 16 vCPUs (AMD EPYC, Intel Xeon)."]}